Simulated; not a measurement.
{"formula": "TiB", "space_group": "Pnma", "property": "dilute substitutional solute", "of": {"solute": "Ni"}, "method": {"name": "r²SCAN supercell, relaxed in a fixed cell and corrected for its strain", "program": "dft", "known_error": "In pure non-magnetic metals, plain r²SCAN missed 22 measured heats of solution by 0.13 eV on average and up to 0.5, 32 changes of volume by 0.6 Å³ and up to 3.8, with transition metals' the worst, and 18 bindings with a vacancy by 0.07 eV and up to 0.2, and all three heats at saturation were 0.3 to 0.7 eV too high; no compound was checked."}, "notes": ["One atom of Ni took the place of one of B or Ti in a supercell of 96 atoms that repeats every 11.0 Å, and the atoms were relaxed in the fixed cell. Each of two unlike sites was calculated."], "values": {"replaces": "B", "heat_of_solution_from_its_element_eV": 0.81, "chemical_potential_of_the_replaced_atom_for_that_heat_from_its_element_eV": -1.79, "heat_of_solution_at_saturation_eV": 1.61, "change_of_volume_Å3_per_solute_atom": 7.6}, "structure": {"cell": {"a": 6.102, "b": 3.048, "c": 4.557}, "sites": [["Ti", "4c", 0.1776, 0.25, 0.1225], ["B", "4c", 0.0301, 0.25, 0.5995]], "relaxed_in": "r²SCAN", "starting_structure": "a measured one from the Crystallography Open Database"}, "ground_state": {"method": "r²SCAN", "program": "dft", "energy_above_hull_meV_per_atom": 0, "magnetic_order": "none"}, "notes_on_the_results": {"notes": ["Its heat of solution on B is 0.81 eV, counted from ferromagnetic fcc Ni (space group Fm-3m). That is for the growth of the host that favours the solute most, with a chemical potential, counted from the element at 0 K, of −1.79 eV for B, in equilibrium with elemental Ti. The heat would be 1.55 eV on Ti, in the growth that favours each. So those differences needn't be site preferences. The Ni prefers the site of B to that of Ti by 0.94 eV where the host is grown poorest in B, and the site of B to that of Ti by 0.55 eV where it is poorest in Ti. At saturation the heat on B is 1.61 eV, with chemical potentials, counted from the elements at 0 K, of −0.61 eV for Ni and −1.59 eV for B, in equilibrium with solid TiNi from the Materials Project. The higher the heat at saturation, the less dissolves.", "With the Ni on B, relaxing moves the nearest atoms: 2 B by 0.12 Å outwards. The Ni ends 0.21 Å off the site, and as nearest neighbours has 2 B at 2.06 Å and 5 Ti at 2.37 to 2.40 Å. By the cell's stress and the host's bulk modulus, each atom of Ni would swell the crystal by 7.6 Å³, or 72% of a mean atom's volume. For the fixed cell's strain, 0.03 eV has been taken off its energy there. For a large misfit, larger cells changed the heats by up to 0.2 eV in our three tests, and may change them by more. The Ni has next to no moment.", "On Ti the Ni would change the volume by −4.7 Å³, and has 7 B at 2.30 to 2.67 Å.", "No site between the atoms was calculated. Each cell was relaxed again after the Ni had been pushed 0.3 Å off its place, so that no symmetry could hold it. That gained no more than 0.02 eV. A lower form may still have been missed. Zero-point motion and the entropy of vibrations are left out."]}, "run_times": {"this_property": ["Choice of a supercell: 2 s on 16 vCPUs (Intel Xeon).", "r²SCAN single point, 7 runs: from 7 s (8 atoms, 2,304 k-points) to 6.9 min (96 atoms, 192 k-points) on 16 vCPUs, summing to 19 min.", "r²SCAN relaxation in a fixed cell, 10 runs (96 atoms, 3×3×3 k-mesh): from 94 s (6 steps) to 7.3 min (spin-polarised, 6 steps) on 16 vCPUs (AMD EPYC), summing to 36 min.", "Together these used 15 vCPU-hours.", "Its runs, timed or not, include those on the perfect crystal, but not any shared ones behind its elements' energies and its competing phases."]}}